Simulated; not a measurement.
{"formula": "Na2CrZr2Se6", "space_group": "C2/m", "property": "altermagnetism and spin splitting", "method": {"name": "r²SCAN", "program": "dft", "known_error": "Its classing of a given order agreed with a second analysis for all 137 antiferromagnets in our tests, so it is as sure as the calculated order and structure."}, "notes": ["The remaining notes are on the crystal's structure and ground state.", "r²SCAN can choose the wrong magnetic order, or give one to a crystal that really has none."], "caution": "The crystal's structure or ground state is in some doubt; see the notes after the results.", "structure": {"cell": {"a": 6.637, "b": 11.562, "c": 7.352, "beta": 107.33}, "sites": [["Na", "4g", 0, 0.1645, 0], ["Cr", "2c", 0, 0, 0.5], ["Zr", "4h", 0, 0.3289, 0.5], ["Se", "4i", 0.2532, 0, 0.2906], ["Se", "8j", 0.245, 0.165, 0.7211]], "relaxed_in": "r²SCAN", "starting_structure": "a calculated one from the Alexandria database"}, "values": {"is_altermagnet": false, "largest_spin_moment_within_a_sphere_μB": 3.41}, "ground_state": {"method": "r²SCAN", "program": "dft", "energy_above_hull_meV_per_atom": 16, "magnetic_order": "antiferromagnetic"}, "notes_on_the_results": {"notes": ["In the calculated order, spins are parallel out to 6.64 Å, and opposed in all of the Cr–Cr pairs at 6.67 Å and in all at 7.35 Å. The real crystal's pattern can be another.", "It isn't an altermagnet, since a translation takes one spin's atoms to the other's, which makes the two spins' bands the same at every k-point. None of the orders that were searched is one.", "The remaining notes are on the crystal's structure and ground state.", "Calculated moments can open a gap as narrow as this crystal's in one that is really a metal, as r²SCAN's do in TaSe₂, though a real gap may also be wider."]}}